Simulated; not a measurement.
{"formula": "Tl4SnTe3", "space_group": "I4/mcm", "property": "Bader charges", "method": {"name": "r²SCAN+rVV10, with Bader's analysis of the density", "program": "our DFT code", "known_error": "In our tests on over 100 crystals, our DFT code's and VASP's mean charges of an element differed by 0.01 e in the median, and by about 0.3 e at most, in perchlorates, where our DFT code's match a calculation with all the electrons."}, "notes": ["Sites are numbered by element in the order of the structure's list, and are given only where an element's atoms differ by 0.05 e or more.", "A Bader charge is not an oxidation state: in a salt it's usually smaller, and in an alloy it also counts how the atoms share the space.", "Our own script averages the atoms' charges, and gives any maximum of the density on a bond between two like atoms of a non-metal or metalloid to those atoms.", "The values leave out spin–orbit coupling.", "The remaining notes are on the crystal's structure and ground state.", "The ground state's two gaps alone don't show whether spin–orbit coupling has inverted the bands.", "With spin–orbit coupling a gap in r²SCAN+rVV10 is usually too narrow, unless the bands are inverted, so it needn't be nearer the real one than the gap without."], "caution": "The crystal's structure or ground state is in some doubt; see the notes after the results.", "structure": {"cell": {"a": 8.823, "c": 13.042}, "sites": [["Tl", "16l", 0.1456, 0.6456, 0.1608], ["Sn", "4c", 0, 0, 0], ["Te", "4a", 0, 0, 0.25], ["Te", "8h", 0.3341, 0.8341, 0]], "relaxed_in": "r²SCAN+rVV10", "starting_structure": "a calculated one from the Materials Project"}, "values": {"mean_charges_e": {"Tl": 0.38, "Sn": 0.66, "Te": -0.73}, "charges_of_unlike_sites_e": {"Te1": -0.77, "Te2": -0.71}, "mean_basin_volumes_Å3": {"Tl": 28.4, "Sn": 26.5, "Te": 37.9}}, "ground_state": {"method": "r²SCAN+rVV10", "program": "our DFT code", "energy_above_hull_meV_per_atom": 5, "magnetic_order": "none"}, "notes_on_the_results": {"notes": ["The remaining notes are on the crystal's structure and ground state.", "The crystal lies 5 meV per atom above another structure of this formula, one from our own calculations in space group Cc.", "In r²SCAN+rVV10, a gap as narrow as this crystal's is often half the real one, or less."]}, "run_times": {"this_property": ["Our DFT code, r²SCAN+rVV10 single point with Bader charges (16 atoms, 75 k-points): 31 s on 4 vCPUs (AMD EPYC)."]}}